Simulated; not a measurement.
{"formula": "Li2W2O7", "space_group": "P-1", "property": "point defect", "of": {"defect": "F on O's site", "site": ["O", "2i", 0.0799, 0.7118, 0.8679]}, "method": {"name": "HSE06 supercell at one k-point, with the atoms held where r²SCAN left them after a search in PBEsol, and corrected for its size", "program": "VASP 6.6.1, with our DFT code for the band gap and the permittivities, and pydefect 0.10.1 for the correction"}, "notes": ["Only the nearest neighbours are listed, so longer bonds may be left out.", "In such a compound of W, HSE06's gap may be too wide as well as too narrow, and the levels' depths err with it.", "The remaining notes are on the crystal's structure and ground state.", "In a wide-gap oxide of Ti, V, Nb, Ta, Mo or W, the gap in r²SCAN is typically 0 to 15% below the measured edge of absorption, by our tests."], "caution": "Some of these results are doubtful; see the notes after them.", "values": {"host_band_gap_eV": 5.11, "stable_charges": [1, 0], "transition_levels": [{"charges": "+1/0", "above_valence_band_eV": 3.6, "below_conduction_band_eV": 1.51}]}, "structure": {"cell": {"a": 5.06, "b": 7.049, "c": 8.33, "alpha": 69.66, "beta": 77.44, "gamma": 84.82}, "sites": [["Li", "2i", 0.3093, 0.2394, 0.4046], ["Li", "2i", 0.1409, 0.5024, 0.7666], ["W", "2i", 0.1873, 0.9507, 0.8354], ["W", "2i", 0.3017, 0.7466, 0.3221], ["O", "2i", 0.0497, 0.1063, 0.6323], ["O", "2i", 0.0799, 0.7118, 0.8679], ["O", "2i", 0.1801, 0.9144, 0.0749], ["O", "2i", 0.1789, 0.5217, 0.3201], ["O", "2i", 0.3553, 0.6868, 0.5362], ["O", "2i", 0.3529, 0.2522, 0.7999], ["O", "2i", 0.4607, 0.0623, 0.266]], "relaxed_in": "r²SCAN", "starting_structure": "a calculated one from the Materials Project"}, "ground_state": {"method": "r²SCAN", "program": "our DFT code", "energy_above_hull_meV_per_atom": 0, "magnetic_order": "none"}, "notes_on_the_results": {"notes": ["Charges from +1 to −1 were calculated, in a supercell of 88 atoms whose images lie 9.6 Å apart. There, at one mean-value k-point, away from Γ, VASP relaxed twelve defect structures with PBEsol, and then, with r²SCAN, the best at each charge that the defect held. A relaxation stops, often at its first step in the second functional, once it is predicted to gain under 4 meV more in the first or 8 meV in the second, and that gain is counted. One that runs out of steps may have up to 50 meV left. The size correction (after Kumagai and Oba) uses a static permittivity of 5.9 to 11.6 by axis. Of three sites it is on the one that is lowest at a charge of +1, by 0.10 and 0.38 eV in PBEsol. Its other charges were started only there, and on another site its levels may differ. Of the seven sites that O has, only three were calculated.", "VASP then ran HSE06 on two of the defect's structures and on the perfect cell, with the atoms held. Those are the states that were stable in r²SCAN or might become so, and the hybrid hasn't tested any other charge. The valence-band top is the perfect cell's highest level, moved by r²SCAN's step from its k-point to the true top, and the gap of 5.1 eV is HSE06's by our DFT code. These values leave out spin–orbit coupling, which narrows the ground state's gap by 0.03 eV.", "As the Fermi level rises through the gap, the defect's charge goes from +1 to 0. (+1/0) lies 3.60 eV above the valence-band top and 1.51 eV below the conduction-band bottom. No negative state was found to be stable in the gap.", "Counting from the valence-band top, the study from r²SCAN's energies, in the same gap, has (+1/0) at 3.74 eV.", "At a charge of +1, it has 1 W at 1.92 Å and 1 Li at 1.95 Å, where O had 1 W at 1.73 Å and 1 Li at 1.91 Å. At a charge of 0, with one unpaired electron and 84% of the atoms' spin on one W, it has 1 Li at 1.88 Å and 1 W at 1.98 Å, where O had 1 W at 1.73 Å and 1 Li at 1.91 Å.", "At a charge of −1 the extra electrons spread widely from each of the search's usual starting structures that settled in PBEsol, whose conduction band lies too low. A DX centre isn't ruled out.", "The remaining notes are on the crystal's structure and ground state.", "The crystal's relaxation moved far from the starting structure."], "on_the_method": {"known_error": "Twenty donors' levels were 0.13 eV from measured ones on average, but the eight deeper than 0.1 eV were 0.3 off and the worst 1.2."}}, "run_times": {"this_property": ["Our DFT code, r²SCAN single point (22 atoms, 45 k-points): 18 s on 4 vCPUs (AMD EPYC).", "Our DFT code, HSE06 single point with band energies (22 atoms, 24 k-points, bands at 4 k-points): 87 s on 16 vCPUs (AMD EPYC).", "Our DFT code, r²SCAN single point with band energies (22 atoms, 72 k-points, bands at 4 k-points): 10 s on 16 vCPUs (AMD EPYC).", "Our DFT code, r²SCAN DFPT Γ-point phonons, permittivity and Born charges with their ground state (22 atoms, 45 k-points, further k-points of its own for the field's response): 45 s on 16 vCPUs (AMD EPYC).", "pydefect, finite-size charge corrections, 13 runs: 2 to 4 s each on 4 vCPUs (AMD EPYC), summing to 31 s.", "Its runs, timed or not, include those on the perfect crystal, and the semilocal search for the defect's structures."]}}